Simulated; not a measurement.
{"formula": "Y5Ir2O12", "space_group": "C2/m", "property": "surface energy and band edges", "of": {"face": "(1 0 0)", "termination": "2 Y, with 2 O at 0.36 Å beneath it as cut"}, "method": {"name": "r²SCAN on a slab, with HSE06 for the band edges that are marked so", "program": "dft", "known_error": "Magnets with a gap are untested, and on ten faces of other crystals ionisation energies were on average 0.8 eV too low in r²SCAN and 0.4 eV off in HSE06, and up to 1.7 and 1.1 too low."}, "notes": ["Those differ slightly, which adds to the error of any difference between the runs, and can by itself fail a check.", "The slab was started in the crystal's magnetic order, and no other was tried at the face.", "The moments are sizes, for each element's outermost atoms, however deep those lie. Each is within a sphere whose radius is about 0.4 of its atom's shortest bond, so a change in that bond at the face changes the value by that alone.", "The cut breaks 18.7 Y–O (2.29 to 2.30 Å) bonds per nm², for the two new faces together.", "The slab's atoms weren't shaken in DFT, so any distortion that orders the orbitals at the face may have been missed. In our tests with a U on six faces whose ions have a choice of orbitals, shaking lowered two surface energies, by 12 and 23%.", "The slab is bare and stoichiometric. A learned potential (PET-OMat) chose its cut and starting positions, from which r²SCAN relaxed it, with its middle held. A reconstruction may have been missed.", "The values leave out spin–orbit coupling.", "The remaining notes are on the crystal's structure and ground state.", "The magnetic orders were compared without spin–orbit coupling, which is strong on Ir, and can change which is lowest.", "r²SCAN can choose the wrong magnetic order, or give one to a crystal that really has none."], "caution": "The crystal's structure or ground state is in some doubt; see the notes after the results.", "values": {"surface_energy_J_per_m2": 1.58, "ionisation_energy_eV": 2.84, "electron_affinity_eV": 2.59, "ionisation_energy_hse06_eV": 3.4, "electron_affinity_hse06_eV": 2.44, "gap_at_face_eV": 0.25, "tensile_surface_stress_averaged_over_directions_N_per_m": -0.7, "outer_atoms_move_out_from_slab_middle_A": {"Y": -0.32}, "moment_within_spheres_of_topmost_atoms_μB": {"Ir": 0.57}, "their_moment_within_spheres_in_the_crystal_μB": {"Ir": 0.62}}, "structure": {"cell": {"a": 12.3, "b": 5.955, "c": 7.185, "beta": 107.09}, "sites": [["Y", "2a", 0, 0, 0], ["Y", "4i", 0.3008, 0, 0.1388], ["Y", "4i", 0.3073, 0, 0.6694], ["Ir", "4h", 0, 0.2477, 0.5], ["O", "4i", 0.0001, 0, 0.32], ["O", "4i", 0.4999, 0, 0.6863], ["O", "8j", 0.152, 0.2492, 0.0735], ["O", "8j", 0.1656, 0.2655, 0.5844]], "relaxed_in": "r²SCAN", "starting_structure": "a calculated one from the Alexandria database", "slab": {"atoms": 114, "thickness_A": 17.6, "surface_cell": {"a": 9.33, "b": 9.33, "gamma": 79.3}}}, "ground_state": {"method": "r²SCAN", "program": "dft", "energy_above_hull_meV_per_atom": 9, "magnetic_order": "antiferromagnetic"}, "notes_on_the_results": {"notes": ["The band edges in HSE06 rest on its gap for the crystal, of 0.96 eV. For the crystal, HSE06 was started in more than one way, since it can stay in whichever state of an open shell it begins with. The run that is given began from a filling of the orbitals that a search in PBEsol+U had found, with a U on the d or f orbitals in its semilocal first stage alone. It ends 0.8 meV per atom below the state that HSE06 reaches from r²SCAN's moments alone, on the same structure, though in another build of the DFT code. Its orbitals have less symmetry than the structure, which wasn't relaxed in that state. A distortion would probably widen the gap, and an edge may lie at only some of the k-points that the structure makes equivalent. Another state of the electrons lies only 0.8 meV per atom above this one in HSE06, and has a gap of about 0.7 eV, so the result hangs on a very small difference in energy.", "In HSE06 the crystal and the slab may have their open shells in different states, so its band edges are less sure. Unlike the crystal's, the slab's run in HSE06 was started only from its moments.", "The remaining notes are on the crystal's structure and ground state.", "Without a U, the gap in r²SCAN of a compound with moments on an open d shell can be several times too narrow."]}, "run_times": {"this_property": ["The learned potential PET-OMat, first guess at the structure, which DFT may not use (38 atoms): 16 s on 4 vCPUs (AMD EPYC).", "The learned potential PET-OMat, screening and relaxations of candidate slabs, 4 runs: from 2.3 min (at most 96 atoms, 1 face) to 7.8 min (at most 200 atoms, 7 faces) on 16 vCPUs (AMD EPYC), summing to 20 min.", "r²SCAN relaxation in a fixed cell, 9 runs (spin-polarised, cell with vacuum): from 91 s (76 atoms, 9 k-points, 6 steps) to 17 min (76 atoms, 24 k-points, 5 steps) on 16 vCPUs (AMD EPYC), summing to 56 min.", "r²SCAN relaxation in a fixed cell, 2 runs (spin-polarised, cell with vacuum): 11 min (228 atoms, 12 k-points, 5 steps) and 17 min (114 atoms, 24 k-points, 11 steps) on 32 vCPUs (AMD EPYC).", "r²SCAN single point, 4 runs (spin-polarised, cell with vacuum): from 4.8 min (152 atoms, 20 k-points) to 36 min (228 atoms, 20 k-points) on 32 vCPUs, summing to 64 min.", "r²SCAN single point, 13 runs (spin-polarised): from 38 s (76 atoms, 4 k-points, cell with vacuum) to 13 min (76 atoms, 40 k-points, cell with vacuum) on 16 vCPUs (AMD EPYC), summing to 52 min.", "HSE06 single point with band energies (38 atoms, 18 k-points, bands at 4 k-points, spin-polarised): 1.7 min on 32 vCPUs (AMD EPYC).", "PBEsol+U single point, 5 runs (38 atoms, 8 k-points, spin-polarised): 26 to 82 s each on 4 vCPUs (AMD EPYC), summing to 4.4 min.", "PBEsol+U search for the lowest filling of the orbitals (38 atoms, 8 k-points, spin-polarised, light settings): 3.4 min on 4 vCPUs (AMD EPYC).", "HSE06 single point with band energies, 2 runs (38 atoms, 18 k-points, spin-polarised): 16 min (bands at 4 k-points) and 29 min (bands at 7 k-points) on 32 vCPUs.", "r²SCAN single point with band energies, 3 runs (spin-polarised): from 13 s (38 atoms, 18 k-points, bands at 1 k-point) to 4.8 min (114 atoms, 16 k-points, bands at 14 k-points, cell with vacuum) on 16 vCPUs (AMD EPYC), summing to 5.6 min.", "HSE06 single point, 3 runs (76 atoms, spin-polarised, cell with vacuum): from 96 min to 6.7 h (both of those: 6 k-points) on 32 vCPUs (AMD EPYC), summing to 10 h.", "Together these used 440 vCPU-hours.", "These runs were for 4 cuts of its faces together."]}}